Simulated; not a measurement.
{"title": "On bare amorphous HfO₂, ZrCl₄ converts the oxide: one Hf atom leaves with Cl ligands, and the rest of the reagent stays", "sort": "conversion", "process": "A model of a step in thermal atomic layer etching. Materials and reagents are varied systematically, so this pair needn't be a known or workable etch.", "surface": "bare amorphous HfO₂. The reacting atom is one of the top Hf atoms, chosen for its low coordination. It starts with 5 O as neighbours.", "notation": "Each energy is that of its equation's right side less the left, so it's negative where energy is released. What isn't in square brackets is a gas.", "series": [{"series": "On oxides, ZrCl₄ converts the oxide: a metal atom leaves with Cl ligands, and the rest of the reagent stays", "what_changes": "the surface", "here": "bare amorphous HfO₂"}, {"series": "On bare amorphous HfO₂, a reagent converts the oxide: one Hf atom leaves with Cl ligands, and the rest of the reagent stays", "what_changes": "the reagent", "here": "ZrCl₄"}, {"series": "On bare amorphous HfO₂, MCl₄ converts the oxide: one Hf atom leaves with Cl ligands, and the rest of the reagent stays", "what_changes": "the central atom M", "here": "Zr"}], "method": {"slab": "The slab was cut from a glass that the learned potential PET-MAD-S 1.6 quenched from the melt, and that r²SCAN+rVV10 relaxed to zero stress. Its lower part is held, and carries three split water molecules. That potential placed the water, and annealed the slab, and r²SCAN+rVV10 then chose among several forms. For this record DFT relaxed all but the 49 held atoms of the slab's 93 (Hf₂₈H₆O₅₉), in a periodic cell of 11.05 by 10.82 Å at 92° (1.19 nm²) that is 30 Å high.", "dft": "Plane-wave PAW DFT in our DFT code, with a cutoff of 570 eV (around which the plane waves fade out), the Γ point alone, Gaussian smearing of 0.02 eV and a dipole correction. Each gas is one molecule in a box, at the same cutoff. Structures were converged on r²SCAN+rVV10's own forces, to 0.03 eV/Å unless a doubt says otherwise, by our optimiser, in which a learned potential only chooses the next point. Each energy is then a single point with a search for lower electronic states, magnetic ones included. The values in HSE06-D3(BJ), rev-vdW-DF2, RPBE and ωB97M-V are such single points on r²SCAN+rVV10's structures, and not those methods' own minima or saddles. RPBE has no dispersion term, so can put a state that dispersion binds, as it does a large adsorbed molecule, far too high.", "search": "Each changed surface was searched with the potential PET-MAD-S 1.6, learned from r²SCAN without spin, with D3(BJ) added, in 432 relaxations from random starts, short hot dynamics, ligands placed anew and hops of anions. Only forms in which every ligand is whole and bonded to some metal atom or the new centre, and no other metal atom has moved by over 1.6 Å, were counted. Those counts include a deeper search, from new starts and with more moves of anions, for the surface with 1 Zr in place of its Hf atom. Molecules' shapes and spins were searched with the learned potential OrbMol-v2. DFT relaxed the lowest one or few of each, and its own lowest is given. A lower form may exist."}, "known_errors": ["This sort of step hasn't been checked against measurements on surfaces.", "A search with twice the effort and another seed led DFT to a form of one of the changed surfaces over 0.1 eV lower in 11 of 46 repeated cases (by up to 1.33 eV). Those repeats were made without any deeper search. On halides, slabs with 1.5 to 2.1 times the atoms changed 12 cases' energies by 0.076 eV on average (2.1% of their mean size), and by at most 0.22. VASP, on the same structures and where it found the same total moments, changed 26 cases' energies by 0.035 eV on average (1.3% of their mean size), and by at most 0.18. A finer k-mesh changed 24 cases' energies by 0.007 eV on average (0.2% of their mean size), and by at most 0.08.", "With two or more ligands on the atom, one search alone can miss a far lower form. ", "Molecules and crystals passed our check of the changes between like cases, against measured or tabulated enthalpies, which include the vibrations that these energies lack. r²SCAN+rVV10's mean errors, with their shares of the enthalpies' mean size, were 0.17 eV (5%) for 19 sublimations of halides, 0.10 eV (9%) for 13 gaseous dimers and adducts, 0.31 eV (33%) for 9 gas reactions that each exchange two to four F for Cl (half of it from InF₃ alone) and 0.33 eV (35%) for 4 reactions that form gaseous acetylacetonates. In the first two groups its values mostly lie above the enthalpies. On r²SCAN+rVV10's structures the four shares were 4, 8, 50 and 52% in HSE06-D3(BJ); 11, 10, 39 and 46% in rev-vdW-DF2; 43, 42, 41 and 53% in RPBE; 4, 5, 35 and 24% in ωB97M-V.", "Energies are electronic ones, extrapolated to no smearing, with no zero-point, thermal or entropy terms and no spin–orbit coupling. They hold for this slab and coverage, and the slab's size wasn't varied for this case.", "These are differences between minima. No barrier was calculated, nor any decomposition of the ligands, and each gas is the one written molecule, though some would condense or form larger ones.", "A conversion counts from the free reagent and the bare surface, so it includes the binding of all that stays. The merely adsorbed reagent may lie far lower, so a negative value doesn't show that the oxide is etched."], "doubts": ["This is one patch of 1.2 nm² of one glass, whose sites differ from each other and from other patches'."], "values": [{"quantity": "energy of the conversion", "definition": "[the starting surface] + ZrCl₄ → [the surface with 1 Zr in place of its Hf atom] + HfCl₄", "eV": {"r²SCAN+rVV10": 0.01, "HSE06-D3(BJ)": -0.06, "rev-vdW-DF2": -0.02, "RPBE": -0.01, "ωB97M-V": -0.04}, "agreement": "The 4 methods with dispersion lie on both sides of zero, and span 0.07 eV."}], "states": {"about": "All of these are r²SCAN+rVV10's, unless a key names another method. An atom's number is its place in the cell, and a bonded neighbour is any atom within about 1.3 times the sum of the covalent radii. A slab's gap and edges are those of the whole thin slab at its k-points, surface states and underside included, so they aren't the material's own. Where a molecule has no bound empty level, its LUMO is a state of its box. The dipole is the whole cell's, and is positive where its positive end is on top. Numbers differ from state to state. Positions are those of the reacting atom, its ligands and their bonded neighbours, or of the atoms around a vacancy, with the vacuum along +z.", "each": [{"state": "the starting surface", "formula": "Hf₂₈H₆O₅₉", "bonded_neighbours_Å": {"Hf84": "O68 2.01, O83 2.01, O54 2.02, O81 2.06, O78 2.22"}, "bonds_that_tie_it_to_the_surface_Å": {"Hf84": [2.01, 2.01, 2.02, 2.06, 2.22]}, "bader_charges_e": {"Hf84": 2.67}, "gap_eV": {"r²SCAN+rVV10": 4.29, "HSE06-D3(BJ)": 5.35}, "band_edges_from_the_vacuum_eV": {"r²SCAN+rVV10": {"highest_filled": -7.09, "lowest_empty": -2.8}, "HSE06-D3(BJ)": {"highest_filled": -7.79, "lowest_empty": -2.43}}, "dipole_e_Å": -0.37, "positions_Å": "O54 0.50 6.81 13.90; O68 3.05 8.14 14.26; O78 0.85 4.96 15.83; O81 3.36 5.31 15.56; O83 0.99 8.44 15.93; Hf84 1.97 6.80 15.29"}, {"state": "ZrCl₄", "formula": "ZrCl₄", "bonded_neighbours_Å": {"Zr1": "Cl5 2.32, Cl2 2.32, Cl4 2.32, Cl3 2.32"}, "bader_charges_e": {"Zr1": 2.35, "Cl5": -0.59}}, {"state": "the surface with 1 Zr in place of its Hf atom", "formula": "Hf₂₇ZrH₆O₅₉", "bonded_neighbours_Å": {"Zr93": "O68 2.01, O83 2.03, O54 2.06, O81 2.06, O78 2.24"}, "bonds_that_tie_it_to_the_surface_Å": {"Zr93": [2.01, 2.03, 2.06, 2.06, 2.24]}, "bader_charges_e": {"Zr93": 2.64}, "gap_eV": {"r²SCAN+rVV10": 4.08, "HSE06-D3(BJ)": 5.15}, "band_edges_from_the_vacuum_eV": {"r²SCAN+rVV10": {"highest_filled": -7.07, "lowest_empty": -2.99}, "HSE06-D3(BJ)": {"highest_filled": -7.77, "lowest_empty": -2.62}}, "dipole_e_Å": -0.35, "positions_Å": "O54 0.48 6.82 13.91; O68 3.06 8.14 14.27; O78 0.85 4.94 15.83; O81 3.36 5.29 15.58; O83 0.99 8.47 15.93; Zr93 1.98 6.80 15.31"}, {"state": "HfCl₄", "formula": "HfCl₄", "bonded_neighbours_Å": {"Hf1": "Cl5 2.30, Cl4 2.30, Cl2 2.30, Cl3 2.30"}, "bader_charges_e": {"Hf1": 2.39, "Cl2": -0.6, "Cl3": -0.6, "Cl4": -0.6, "Cl5": -0.6}, "homo_lumo_gap_eV": {"r²SCAN+rVV10": 5.88, "HSE06-D3(BJ)": 6.82}, "positions_Å": "Hf1 7.74 7.34 7.63; Cl2 6.15 6.39 6.27; Cl3 7.35 9.60 7.80; Cl4 7.63 6.39 9.72; Cl5 9.83 6.98 6.74"}]}, "run_times": ["r²SCAN+rVV10 relaxation in our DFT code, with the learned potential PET-MAD choosing the steps, 2 runs (93 atoms): 36 to 52 s each on 16 vCPUs (AMD EPYC).", "r²SCAN+rVV10 single point in our DFT code, with a search for lower electronic states, 2 runs (93 atoms): 103 to 109 s each on 16 vCPUs (AMD EPYC).", "search for low forms with the learned potential PET-MAD and D3(BJ), 4 runs (93 to 96 atoms): 1,198 to 3,064 s each on 16 vCPUs (AMD EPYC, Intel Xeon).", "search for low forms with the learned potential PET-MAD and D3(BJ) (93 atoms): 1,671 s on 32 vCPUs (AMD EPYC).", "rev-vdW-DF2 single point in our DFT code, with a search for lower electronic states, 2 runs (93 atoms): 45 to 86 s each on 16 vCPUs (AMD EPYC, Intel Xeon).", "RPBE single point in our DFT code, with a search for lower electronic states, 2 runs (93 atoms): 38 s each on 16 vCPUs (AMD EPYC).", "HSE06-D3(BJ) single point in our DFT code, with a search for lower electronic states, 2 runs (93 atoms): 17 s each on one H200.", "ωB97M-V single point in our DFT code, with a search for lower electronic states, 2 runs (93 atoms): 45 to 49 s each on one H200.", "search for a molecule's low forms with the learned potential OrbMol-v2, 2 runs (5 atoms): 9 to 11 s each on 8 vCPUs (Intel Xeon).", "r²SCAN+rVV10 relaxation of a molecule in our DFT code, with the learned potential OrbMol-v2 choosing the steps, 2 runs (5 atoms): 17 s each on 16 vCPUs (AMD EPYC).", "r²SCAN+rVV10 single point of a molecule in our DFT code, with a search for lower electronic states, 2 runs (5 atoms): 36 to 41 s each on 8 vCPUs (AMD EPYC).", "rev-vdW-DF2 single point of a molecule in our DFT code, with a search for lower electronic states, 2 runs (5 atoms): 20 to 23 s each on 8 vCPUs (AMD EPYC).", "RPBE single point of a molecule in our DFT code, with a search for lower electronic states, 2 runs (5 atoms): 10 to 12 s each on 8 vCPUs (AMD EPYC).", "HSE06-D3(BJ) single point of a molecule in our DFT code, with a search for lower electronic states (5 atoms): 12 s on one H200.", "ωB97M-V single point of a molecule in our DFT code, with a search for lower electronic states (5 atoms): 21 s on one H100.", "HSE06-D3(BJ) single point of a molecule in our DFT code, with a search for lower electronic states (5 atoms): 12 s on one H100.", "ωB97M-V single point of a molecule in our DFT code, with a search for lower electronic states (5 atoms): 16 s on one H200."]}